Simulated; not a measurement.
{"formula": "Tl2ThI4Cl2", "space_group": "C2/m", "property": "relaxed structure and formation energy", "method": {"name": "r²SCAN+rVV10", "program": "our DFT code"}, "notes": ["The values with spin–orbit coupling rest on a further run, with no atom moved. All the others leave it out. In our tests on ThN and ThTe, the coupling raised the formation energy by 0.01 eV per atom in our DFT code, but by 0.06 and 0.03 in VASP.", "The hull is built from a list of measured and predicted phases of these elements, in the same method. Most of those were relaxed by a learned potential and then loosely by DFT, which in a few left the potential's cell as it was.", "In our tests the cohesive energies of Th to Cm missed by up to 1 eV per atom.", "Without spin–orbit coupling, which lowers free atoms of Tl, Pb, Bi and Po, the cohesive energy is too high.", "The formation energy is relative to hcp Tl, fcc Th, solid I₂ and Cl₂ molecules.", "Our list of phases has no other structure of this formula, so none was compared.", "Thorium has no stable isotope, so this crystal is radioactive.", "Without spin–orbit coupling, the gap in r²SCAN+rVV10 of a halide of Tl or Pb is typically about 10% too narrow.", "With spin–orbit coupling a gap in r²SCAN+rVV10 is usually too narrow, so it needn't be nearer the real one than the gap without."], "caution": "Some of these results are doubtful; see the notes after them.", "structure": {"cell": {"a": 12.987, "b": 8.394, "c": 6.351, "beta": 97.33}, "sites": [["Tl", "4i", 0.3292, 0, 0.7426], ["Th", "2a", 0, 0, 0], ["I", "8j", 0.1129, 0.2642, 0.7806], ["Cl", "4i", 0.1527, 0, 0.3123]], "relaxed_in": "r²SCAN+rVV10", "before_relaxation": {"source": "a calculated one from the Alexandria database", "space_group": "C2/m", "cell": {"a": 14.377, "b": 8.623, "c": 7.513, "beta": 113}, "sites": [["Tl", "4i", 0.2677, 0, 0.7903], ["Th", "2a", 0, 0, 0], ["I", "8j", 0.0865, 0.2529, 0.8119], ["Cl", "4i", 0.1724, 0, 0.3076]]}}, "values": {"formation_energy_eV_per_atom": -1.384, "energy_above_hull_meV_per_atom": 57, "cohesive_energy_eV_per_atom": 3.55, "band_gap_eV": 3.22, "gap_is_direct": false, "least_direct_gap_eV": 3.37, "density_g_per_cm3": 5.9, "volume_Å3_per_atom": 38.15, "magnetic_order": "none", "formation_energy_with_spin_orbit_eV_per_atom": -1.337, "band_gap_with_spin_orbit_eV": 2.81, "least_direct_gap_with_spin_orbit_eV": 2.9, "dimensions_of_bonding": 3, "is_polar": false, "nearest_neighbours_Å": {"Th–Cl": 2.62, "Th–I": 3.09, "Tl–Cl": 3.34}, "neighbours": {"Tl": "1 Cl at 3.34 Å and 4 I (2 at 3.61 and 2 at 3.62 Å) [2 more I at 4.02 Å]", "Th": "2 Cl at 2.62 Å (180° apart) and 4 I at 3.09 Å [ThCl₂I₄ octahedron]", "I": "1 Th at 3.09 Å and 2 Tl at 3.61 and 3.62 Å", "Cl": "1 Th at 2.62 Å and 1 Tl at 3.34 Å"}, "lowest_mixture_of_other_formulas": [{"formula": "Tl2ThI6", "space_group": "P2_1/c", "share_of_atoms": 0.5, "formation_energy_eV_per_atom": -1.122, "structure_is_from": "Alexandria"}, {"formula": "ThCl4", "space_group": "I4_1/a", "share_of_atoms": 0.278, "formation_energy_eV_per_atom": -2.589, "structure_is_from": "the Materials Project"}, {"formula": "TlI", "space_group": "Cmcm", "share_of_atoms": 0.222, "formation_energy_eV_per_atom": -0.724, "structure_is_from": "the Materials Project"}], "energy_above_that_mixture_meV_per_atom": 57}, "notes_on_the_results": {"notes": ["DFT reaches this structure both by itself and after a learned potential has taken the relaxation's first steps. No distortion of lower symmetry was looked for, except any that an order of spins or orbitals brings, so the crystal may be unstable against one.", "The crystal's relaxation moved far from the starting structure.", "Through its 4 I and 1 Cl, Tl shares edges with 2 Tl and 1 Th, and corners with 3 Th. Through its 4 I and 2 Cl, Th shares edges with 2 Tl, and corners with 6 Tl.", "No moments survive from a start with parallel spins.", "The band gap is indirect, from the zone-boundary point k = (0, 0, 0.5) to the zone-boundary point k = (1, 0, 0). The least direct gap lies at the zone-boundary point k = (1, 0, 0). Here k is in the reciprocal axes of the conventional cell."], "on_the_method": {"known_error": "On compounds with a large volume per atom in our tests, it missed measured formation enthalpies by 0.06 eV per atom and volumes by 1.7% on average. Its competing phases and elements may have used any of our builds. Put on one zero, their energies agreed within 0.13 meV per atom in nine of ten, but about one magnetic run in fifty ended in another state."}}, "run_times": {"relaxation_and_ground_state": ["The learned potential PET-MAD, first guess at the structure, which DFT may not use (9 atoms): 22 s on 4 vCPUs (Intel Xeon).", "Our DFT code, r²SCAN+rVV10 single point, 3 runs (9 atoms, 24 k-points): from 11 s to 23 s (spin-polarised) on 4 vCPUs (Intel Xeon), summing to 53 s.", "Our DFT code, r²SCAN+rVV10 relaxation, 4 runs (9 atoms): from 8 s (30 k-points, 4 steps) to 19 s (24 k-points, 8 steps) on 16 vCPUs, summing to 48 s.", "Our DFT code, r²SCAN+rVV10 relaxation (9 atoms, 24 k-points, 5 steps): 21 s on 4 vCPUs (Intel Xeon).", "Our DFT code, r²SCAN+rVV10 single point with band energies (9 atoms, 30 k-points, bands at 75 k-points): 5 s on 16 vCPUs (AMD EPYC).", "Our DFT code, r²SCAN+rVV10 single point with band energies (9 atoms, 30 k-points, bands at 21 k-points): 20 s on 4 vCPUs (Intel Xeon).", "Our DFT code, r²SCAN+rVV10+SOC single point with band energies, 2 runs (9 atoms, 24 k-points): 14 s (bands at 11 k-points) and 14 s (with a search for the band edges over many further k-points) on 16 vCPUs (Intel Xeon).", "Together these used 29 vCPU-minutes."]}}